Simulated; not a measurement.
{"subject": "α-Ga₂O₃ with W on 3.12% of the Ga sites (1.3×10²¹ cm⁻³)", "series": ["Dopants on 3.12% of the Ga sites of α-Ga₂O₃ (1.3×10²¹ cm⁻³)", "W on Ga in α-Ga₂O₃"], "host": {"name": "α-Ga₂O₃", "space_group": "R-3c", "conventional_vectors_ang": {"a": [4.986, 0.0, 0.0], "b": [-2.493, 4.318, 0.0], "c": [0.0, 0.0, 13.444]}, "about": "Its lattice was relaxed beforehand in our DFT code, with r²SCAN.", "conduction_edge_at": "Γ", "valence_edge_at": "0.45 of the way from Γ to X"}, "cell": {"about": "One neutral dopant in a periodic cell with the undoped lattice, so the dopants form an ordered array, all of them substitutional, with no pairs, clusters or compensating defects. It doesn't show whether so much can be dissolved, or how much of it would be active in a real sample. In particular, one neutral dopant can't form a negative DX centre by taking another's electron.", "formula": "Ga31O48W", "nearest_dopants_apart_ang": 10.0, "vectors_ang": [[4.986, 8.635, 0.0], [4.986, -8.635, 0.0], [-4.986, -2.878, -8.962]]}, "structure": {"method": "r²SCAN in VASP 6.6.1 (our patched build), on a k-mesh of 3×3×3, through Γ, with our own optimiser. PBEsol first relaxed 7 starts with no symmetry in a cell of 80 atoms: the dopant on its site, with its neighbours moved out or in, with a bond broken in either of two ways, and shaken. r²SCAN then relaxed the lowest few there, each with the symmetry that it nearly had, and the best once more with no symmetry and a bond stretched. That search was repeated in a cell of 40 atoms, where free electrons cost more, and its best form, if new, was tried too. A form with less symmetry is taken only if it's lower by about 0.03 eV. In r²SCAN, a dopant whose valence differs from the replaced atom's began with a moment, and unless one is given lost it, or was lower without it. A hybrid's own relaxation, which wasn't run, might trap a carrier that this leaves free.", "known_error": "The search can miss a lower form for a dopant with two or more spare electrons. ", "site": "Ga site, beside 6 O", "point_group": "3", "keeps_the_site's_symmetry": true, "dopant's_move_ang": 0.05, "bonds_ang": ["O 2.061", "O 2.061", "O 2.061", "O 2.110", "O 2.110", "O 2.110"], "moment_bohr_magnetons": 2.93, "the_replaced_atom's_bonds_ang": ["O 1.927", "O 1.927", "O 1.927", "O 2.071", "O 2.071", "O 2.071"], "atoms_near_the_dopant_ang": ["W 0.000 0.000 0.000", "O -1.845 0.136 -0.908", "O 1.041 1.530 -0.908", "O 0.805 -1.666 -0.908", "O -0.763 -1.375 1.408", "O -0.809 1.348 1.408", "O 1.572 0.027 1.408", "Ga 0.000 0.000 2.843", "Ga 2.536 1.472 0.538", "Ga -2.543 1.460 0.538", "Ga 0.007 -2.932 0.538", "O -1.511 -2.880 -0.871", "O -1.739 2.749 -0.871", "O 3.250 0.132 -0.871", "Ga -2.510 -1.460 -1.712", "Ga -0.010 2.904 -1.712", "Ga 2.519 -1.444 -1.712", "O 1.738 -0.132 -3.106", "O -0.755 1.571 -3.106", "O -0.983 -1.440 -3.106", "Ga -2.511 -1.450 2.204", "Ga 0.000 2.899 2.204", "Ga 2.511 -1.449 2.204", "Ga 2.489 1.455 -2.298", "Ga -2.505 1.428 -2.298", "Ga 0.015 -2.883 -2.298", "O -3.474 -0.004 1.373", "O 1.734 3.010 1.373", "O 1.740 -3.006 1.373", "Ga 0.000 0.000 -3.917", "O 0.985 -1.439 3.608", "O 0.754 1.573 3.608", "O -1.739 -0.133 3.608"], "other_forms": [{"energy_over_it_eV": 1.63, "site": "Ga site, beside 6 O", "point_group": "3", "keeps_the_site's_symmetry": true, "dopant's_move_ang": 0.05, "bonds_ang": ["O 2.016", "O 2.016", "O 2.016", "O 2.084", "O 2.084", "O 2.084"]}]}, "lattice_strain": {"method": "r²SCAN in VASP 6.6.1 (our patched build): the doped cell's stress, less the undoped cell's and corrected for the plane waves' cutoff and the forces left on its atoms, over the host's stiffness. This is the strain that would free the cell, to first order, averaged over the dopant's orientations. It includes the free carriers' own effect. The bands below are at the undoped lattice, and the gap's further change is the undoped host's under this strain, in r²SCAN.", "known_error": "Against measured lattices, for 17 dopants in Si, Ge, diamond, GaAs, GaSb and two oxides, the median error in the strain over the dopants' density was 0.25 Å³, or 9%, with every sign right, which passed our check. In those oxides, Nb's in SrTiO₃ was 1% too large, and Sn's in In₂O₃ 37% too small. It has no layered host.", "mean_linear_strain_percent": 0.311, "by_axis_percent": {"across c": 0.353, "along c": 0.227}, "linear_strain_over_the_dopants'_density_ang3": 2.4, "gap's_further_change_eV": -0.106}, "bands": {"method": "Each method is a self-consistent run in VASP 6.6.1 (our patched build) on the structure above, with a Gaussian smearing of 0.08 eV and no spin–orbit coupling. Our own script unfolds its orbitals by projecting them on the host's Bloch states. A doped cell's band edge is where most of the weight of the host's edge state has gone, so the dopant's own states may lie in the gap beyond it. Where the dopant splits degenerate states, an edge or valley is the mean of those that fold onto one k-point of the cell. Changes are from the same cell with no dopant, and an edge's own shift is against the mean potential at the cores of the host's atoms beyond the dopant's neighbours. A share on an atom is that of the weight within all the atoms' spheres. Carriers count as free where over half of their orbital (or 35%, if that gives a whole number of them) lies on the host's few states nearest the edge, or nearly all on its nearest dozen, and the edge itself holds some. Two filled orbitals that share one such state evenly count as one. The plane waves reach 430 eV, with the PAW files Ga_d_GW, O_GW and W_sv. The array folds host states near the conduction edge onto each other, and the dopant's self-consistent potential mixes them. The scattering potential is the root-mean-square matrix element between those that first become nearly level, about 1.31 eV from the edge and 0.70 Å⁻¹ apart, times the cell's volume. Where a second band is nearly level at the same wavevector, the mean includes the element with it too, which may be zero by symmetry. In the Born approximation the rate of scattering between them goes as its square. It isn't a mobility, and says nothing of scattering between other states. It's left out where the dopant mixes them strongly with further levels. Levels are from the doped cell's valence edge, and their ranges are over the k-points that were run. The dopant's own are the states with over a quarter of their weight on it, within the energies that were looked at. For these levels, an edge that isn't well defined is taken as the undoped cell's, aligned by the potential at the cores, or, in a cell with no free carriers or partly filled band, as its lowest empty level, if that is higher.", "known_error": "Which of a dopant's carriers are bound, and its own levels, weren't checked against measurements, and one dopant in a cell can't be a mixture of charge states. Mo on 6.25% of In₂O₃'s In sites has no free electrons here in HSE06, though measured Mo-doped films have 2 to 5×10²⁰ cm⁻³. In our tests on F in ZnO and Al in Si, a cutoff of 620 eV with finer grids moved the meta-GGAs' change of gap, Fermi level and mass by at most 1%. For Al in 54 atoms of Si, a finer k-mesh moved HSE06's by 3%, 1% and under 1%. The array's shape matters. For 147 dopants in two shapes of cell, scaled to one concentration, r²SCAN's change of gap differed by a median of 0.012 eV (28% of it), and for one in ten by over 0.04 eV, or more than its own size. ", "HSE06, a screened hybrid": {"k_mesh": "2×2×2, shifted off Γ", "spin": "It was started with a moment, and the array's moments are all parallel. An edge's level is the two spins' mean.", "outcome": "It gives no free carriers.", "moment_bohr_magnetons": {"cell": 3.0, "in_the_dopant's_sphere": 2.31, "in_its_neighbours'": 0.1}, "undoped_gap_eV": 4.616, "gap_change_eV": 0.121, "conduction_edge": {"shift_eV": 0.084, "weight_kept_percent": 98, "on_the_dopant_percent": 0.7, "minority_spin_over_majority_eV": 0.03}, "valence_edge": {"shift_eV": -0.037, "weight_kept_percent": 96, "on_the_dopant_percent": 0.1, "minority_spin_over_majority_eV": 0.015}, "gap_between_the_cell's_filled_and_empty_bands_at_the_k_points_run_eV": 0.872, "conduction_band_at_the_level_that_one_electron_for_each_dopant_would_reach": {"slope_over_the_undoped_band's": 0.99, "with_only_the_seven_nearest_put_down_to_the_array": 0.99, "with_the_array's_own_slowing": 0.98, "weight_kept_percent": 98, "on_the_dopant_percent": 0.7, "mostly_in_its_shell": "d", "on_the_replaced_atom_when_undoped_percent": 1.6}, "scattering_potential_for_electrons_eV_ang3": 41.0, "impurity_bands_in_the_gap": [{"spin": "majority", "mean_eV": 3.76, "range_eV": [3.71, 3.85], "filled_percent": 100, "on_the_dopant_percent": 78, "on_its_neighbours_percent": 13, "can_hold_electrons": 3}], "dopant's_own_levels": [{"shell": "d", "lies": "in the gap", "spin": "majority", "mean_eV": 3.76, "range_eV": [3.71, 3.85], "filled_percent": 100, "on_the_dopant_percent": 78}, {"shell": "d", "lies": "in the conduction band", "spin": "minority", "mean_eV": 7.51, "range_eV": [7.41, 7.62], "filled_percent": 0, "on_the_dopant_percent": 65}], "energies_looked_at_eV": [-1.2, 8.2], "notes": ["The cell's own gap is narrower than that between these edges, since other states lie between them."]}, "r²SCAN, a meta-GGA": {"k_mesh": "3×3×3, through Γ", "spin": "It was started with a moment, and the array's moments are all parallel. An edge's level is the two spins' mean.", "outcome": "It gives no free carriers.", "moment_bohr_magnetons": {"cell": 2.93, "in_the_dopant's_sphere": 2.22, "in_its_neighbours'": 0.13}, "undoped_gap_eV": 3.513, "conduction_edge": {"note": "It isn't well defined, since the dopant spreads its weight over levels that lie well apart.", "split_in_the_majority_spin_between": [{"shift_eV": 0.017, "weight_percent": 40}, {"shift_eV": 0.088, "weight_percent": 58}]}, "valence_edge": {"shift_eV": -0.038, "weight_kept_percent": 96, "on_the_dopant_percent": 0.1, "minority_spin_over_majority_eV": 0.012}, "gap_between_the_cell's_filled_and_empty_bands_at_the_k_points_run_eV": 0.002, "conduction_band_at_the_level_that_one_electron_for_each_dopant_would_reach": {"slope_over_the_undoped_band's": 0.99, "with_only_the_seven_nearest_put_down_to_the_array": 0.98, "with_the_array's_own_slowing": 0.98, "weight_kept_percent": 97, "on_the_dopant_percent": 0.9, "mostly_in_its_shell": "d", "on_the_replaced_atom_when_undoped_percent": 1.6}, "impurity_bands_in_the_gap": [{"spin": "majority", "mean_eV": 3.5, "range_eV": [3.49, 3.51], "filled_percent": 100, "on_the_dopant_percent": 78, "on_its_neighbours_percent": 12, "can_hold_electrons": 2}], "dopant's_own_levels": [{"shell": "d", "lies": "in the gap", "spin": "majority", "mean_eV": 3.54, "range_eV": [3.49, 3.64], "filled_percent": 98, "on_the_dopant_percent": 78}, {"shell": "d", "lies": "in the conduction band", "spin": "minority", "mean_eV": 6.11, "range_eV": [6.03, 6.21], "filled_percent": 0, "on_the_dopant_percent": 68}], "energies_looked_at_eV": [-1.2, 7.1]}, "TASK, a meta-GGA made for band gaps": {"k_mesh": "3×3×3, through Γ", "spin": "It was started with a moment, and the array's moments are all parallel. An edge's level is the two spins' mean.", "outcome": "It gives no free carriers.", "moment_bohr_magnetons": {"cell": 3.0, "in_the_dopant's_sphere": 2.39, "in_its_neighbours'": 0.01}, "undoped_gap_eV": 4.579, "gap_change_eV": 0.113, "conduction_edge": {"shift_eV": 0.079, "weight_kept_percent": 97, "on_the_dopant_percent": 0.7, "minority_spin_over_majority_eV": 0.053}, "valence_edge": {"shift_eV": -0.034, "weight_kept_percent": 96, "on_the_dopant_percent": 0.1, "minority_spin_over_majority_eV": 0.009}, "gap_between_the_cell's_filled_and_empty_bands_at_the_k_points_run_eV": 0.767, "conduction_band_at_the_level_that_one_electron_for_each_dopant_would_reach": {"slope_over_the_undoped_band's": 0.99, "with_only_the_seven_nearest_put_down_to_the_array": 0.99, "with_the_array's_own_slowing": 0.98, "weight_kept_percent": 97, "on_the_dopant_percent": 0.7, "mostly_in_its_shell": "d", "on_the_replaced_atom_when_undoped_percent": 1.7}, "scattering_potential_for_electrons_eV_ang3": 44.0, "impurity_bands_in_the_gap": [{"spin": "majority", "mean_eV": 3.83, "range_eV": [3.79, 3.9], "filled_percent": 100, "on_the_dopant_percent": 78, "on_its_neighbours_percent": 13, "can_hold_electrons": 3}], "dopant's_own_levels": [{"shell": "d", "lies": "in the gap", "spin": "majority", "mean_eV": 3.83, "range_eV": [3.79, 3.9], "filled_percent": 100, "on_the_dopant_percent": 78}, {"shell": "d", "lies": "in the conduction band", "spin": "minority", "mean_eV": 7.26, "range_eV": [7.12, 7.5], "filled_percent": 0, "on_the_dopant_percent": 65}], "energies_looked_at_eV": [-1.2, 8.2], "notes": ["The cell's own gap is narrower than that between these edges, since other states lie between them."]}, "LAK, a meta-GGA made for gaps and bonding": {"k_mesh": "3×3×3, through Γ", "spin": "It was started with a moment, and the array's moments are all parallel. An edge's level is the two spins' mean.", "outcome": "It gives no free carriers.", "moment_bohr_magnetons": {"cell": 3.0, "in_the_dopant's_sphere": 2.3, "in_its_neighbours'": 0.14}, "undoped_gap_eV": 3.834, "gap_change_eV": 0.121, "conduction_edge": {"shift_eV": 0.087, "weight_kept_percent": 96, "on_the_dopant_percent": 1.6, "minority_spin_over_majority_eV": 0.035}, "valence_edge": {"shift_eV": -0.034, "weight_kept_percent": 96, "on_the_dopant_percent": 0.1, "minority_spin_over_majority_eV": 0.012}, "gap_between_the_cell's_filled_and_empty_bands_at_the_k_points_run_eV": 0.24, "conduction_band_at_the_level_that_one_electron_for_each_dopant_would_reach": {"slope_over_the_undoped_band's": 0.99, "with_only_the_seven_nearest_put_down_to_the_array": 0.99, "with_the_array's_own_slowing": 0.98, "weight_kept_percent": 98, "on_the_dopant_percent": 0.7, "mostly_in_its_shell": "d", "on_the_replaced_atom_when_undoped_percent": 1.7}, "scattering_potential_for_electrons_eV_ang3": 40.0, "impurity_bands_in_the_gap": [{"spin": "majority", "mean_eV": 3.61, "range_eV": [3.56, 3.7], "filled_percent": 100, "on_the_dopant_percent": 78, "on_its_neighbours_percent": 12, "can_hold_electrons": 3}], "dopant's_own_levels": [{"shell": "d", "lies": "in the gap", "spin": "majority", "mean_eV": 3.61, "range_eV": [3.56, 3.7], "filled_percent": 100, "on_the_dopant_percent": 78}, {"shell": "d", "lies": "in the conduction band", "spin": "minority", "mean_eV": 6.76, "range_eV": [6.65, 6.89], "filled_percent": 0, "on_the_dopant_percent": 61}], "energies_looked_at_eV": [-1.2, 7.5], "notes": ["The cell's own gap is narrower than that between these edges, since other states lie between them."]}, "agreement": "The methods agree on the number of free carriers. At the undoped lattice the gap widens in HSE06, TASK and LAK."}, "run_times": ["PBEsol relaxation of a doped cell in VASP, 7 runs (80 atoms): 338 to 1,974 s each on 16 vCPUs (AMD EPYC, Intel Xeon).", "r²SCAN relaxation of a doped cell in VASP, 7 runs (40 to 80 atoms): 983 to 8,316 s each on 32 vCPUs (AMD EPYC, Intel Xeon).", "PBEsol relaxation of a doped cell in VASP, 7 runs (40 atoms): 111 to 797 s each on 8 vCPUs (AMD EPYC, Intel Xeon).", "r²SCAN bands of the doped cell in VASP (80 atoms): 1,154 s on 32 vCPUs (AMD EPYC).", "r²SCAN bands of the undoped cell in VASP (80 atoms): 609 s on 32 vCPUs (AMD EPYC).", "TASK bands of the doped cell in VASP (80 atoms): 1,306 s on 32 vCPUs (Intel Xeon).", "TASK bands of the undoped cell in VASP (80 atoms): 518 s on 32 vCPUs (AMD EPYC).", "LAK bands of the doped cell in VASP (80 atoms): 1,264 s on 32 vCPUs (AMD EPYC).", "LAK bands of the undoped cell in VASP (80 atoms): 775 s on 32 vCPUs (Intel Xeon).", "HSE06 bands of the doped cell in VASP (80 atoms): 15,346 s on 32 vCPUs (Intel Xeon).", "HSE06 bands of the undoped cell in VASP (80 atoms): 6,828 s on 32 vCPUs (AMD EPYC).", "r²SCAN stress of the doped cell in VASP (80 atoms): 2,269 s on 32 vCPUs (AMD EPYC).", "r²SCAN stress of the undoped cell in VASP (80 atoms): 972 s on 16 vCPUs (AMD EPYC)."]}